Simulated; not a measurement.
{"formula": "C16H6Cu2N16", "space_group": "P2_1/c", "property": "relaxed structure and formation energy", "method": {"name": "r²SCAN+rVV10", "program": "dft", "known_error": "On molecular and organic crystals with hydrogen in our tests, none with a Hubbard U, it put 14 formation energies 0.1 eV per atom below their measured enthalpies, and made volumes 5% too small, on average. Its competing phases and elements may have used any of our builds. Put on one zero, their energies agreed within 0.13 meV per atom in nine of ten, but about one magnetic run in fifty ended in another state."}, "notes": ["The hull is built from a list of measured and predicted phases of these elements, in the same method. Most of those were relaxed by a learned potential and then loosely by DFT, which in a few left the potential's cell as it was.", "In our tests the cohesive energies of 22 transition metals missed by 0.4 eV per atom on average, and a compound carries its elements' errors in proportion.", "An organic compound can lie far above the hull and still keep, since its bonds change only over high barriers.", "The groups are judged by their atoms' distances, and leave out bonds to metals.", "A label such as C1 counts that element's sites, in the structure's order.", "The formation energy is relative to fcc Cu, graphite, N₂ molecules and H₂ molecules.", "Our list of phases has no other structure of this formula, so none was compared.", "Without a U, the gap in r²SCAN+rVV10 of a compound with moments on an open d shell can be several times too narrow.", "r²SCAN+rVV10 can choose the wrong magnetic order, or give one to a crystal that really has none."], "caution": "Some of these results are doubtful; see the notes after them.", "structure": {"cell": {"a": 7.542, "b": 10.922, "c": 12.169, "beta": 112.35}, "sites": [["Cu", "4e", 0.1877, 0.0258, 0.2417], ["C", "4e", 0.0547, 0.5549, 0.5015], ["C", "4e", 0.1259, 0.7076, 0.3983], ["C", "4e", 0.1321, 0.0417, 0.6529], ["C", "4e", 0.2533, 0.7445, 0.0048], ["C", "4e", 0.2756, 0.695, 0.6091], ["C", "4e", 0.277, 0.2495, 0.9015], ["C", "4e", 0.4243, 0.1402, 0.0748], ["C", "4e", 0.42, 0.0505, 0.63], ["N", "4e", 0.023, 0.6084, 0.3978], ["N", "4e", 0.0189, 0.0412, 0.6966], ["N", "4e", 0.177, 0.5921, 0.6068], ["N", "4e", 0.2572, 0.1823, 0.3234], ["N", "4e", 0.2383, 0.0427, 0.5911], ["N", "4e", 0.2804, 0.1684, 0.9779], ["N", "4e", 0.4148, 0.5614, 0.8488], ["N", "4e", 0.4594, 0.6056, 0.3358], ["H", "4e", 0.1031, 0.7507, 0.8135], ["H", "4e", 0.3332, 0.6624, 0.0046], ["H", "4e", 0.3716, 0.7281, 0.6953]], "relaxed_in": "r²SCAN+rVV10", "before_relaxation": {"source": "a measured one from the Crystallography Open Database", "space_group": "P2_1/c", "cell": {"a": 7.555, "b": 11.302, "c": 11.89, "beta": 107.14}, "sites": [["Cu", "4e", 0.1715, 0.0403, 0.2383], ["C", "4e", 0.0509, 0.5558, 0.5034], ["C", "4e", 0.1141, 0.7182, 0.4077], ["C", "4e", 0.1568, 0.0419, 0.6503], ["C", "4e", 0.2336, 0.7418, 0.0138], ["C", "4e", 0.2563, 0.6896, 0.6139], ["C", "4e", 0.2662, 0.2344, 0.892], ["C", "4e", 0.4215, 0.1476, 0.0672], ["C", "4e", 0.4494, 0.0475, 0.6324], ["N", "4e", 0.0193, 0.6169, 0.4029], ["N", "4e", 0.0396, 0.0288, 0.6928], ["N", "4e", 0.1643, 0.5859, 0.6081], ["N", "4e", 0.2197, 0.1914, 0.3237], ["N", "4e", 0.2728, 0.0616, 0.5897], ["N", "4e", 0.3072, 0.1416, 0.9594], ["N", "4e", 0.3911, 0.539, 0.842], ["N", "4e", 0.4816, 0.6408, 0.3378], ["H", "4e", 0.0994, 0.7369, 0.838], ["H", "4e", 0.2984, 0.6692, 0.0176], ["H", "4e", 0.3369, 0.7157, 0.6871]]}}, "values": {"formation_energy_eV_per_atom": 0.24, "energy_above_hull_meV_per_atom": 338, "cohesive_energy_eV_per_atom": 5.32, "band_gap_eV": 1.34, "gap_is_direct": true, "least_direct_gap_eV": 1.34, "density_g_per_cm3": 1.97, "volume_Å3_per_atom": 11.59, "magnetic_order": "antiferromagnetic", "kind_of_order_is_decided_in_this_method": true, "net_moment_μB_per_formula_unit": 0.0, "covalent_groups_of_non_metals_per_formula_unit": {"C8H6N4": 1, "C2N3": 4}, "dimensions_of_bonding": 1, "is_polar": false, "nearest_neighbours_Å": {"C–H": 1.08, "C–N": 1.17, "Cu–N": 1.95}, "neighbours": {"Cu": "5 N at 1.95 to 2.10 Å [CuN₅ square pyramid]", "C1": "2 N at 1.33 Å and 1 C at 1.45 Å", "C2 and C5": "1 H at 1.08 Å, 1 N at 1.33 to 1.34 Å and 1 C at 1.38 to 1.39 Å (N–C–C 120 to 121°)", "C3, C6, C7 and C8": "2 N at 1.17 to 1.30 Å (171 to 173° apart)", "C4": "1 H at 1.08 Å and 2 C at 1.38 and 1.39 Å (C–C–C 118°)", "N1 and N3": "2 C at 1.33 to 1.34 Å (117° apart) and 1 Cu at 2.04 to 2.06 Å", "N2, N4 and N7": "1 C at 1.17 to 1.18 Å and 1 Cu at 1.95 to 2.10 Å (C–N–Cu 133 to 159°)", "N5 and N6": "2 C at 1.27 to 1.30 Å (127° apart)", "N8": "1 C at 1.17 Å", "H1, H2 and H3": "1 C at 1.08 Å"}, "lowest_mixture_of_other_formulas": [{"formula": "C3H6N6", "space_group": "P2_1/c", "share_of_atoms": 0.375, "formation_energy_eV_per_atom": -0.23}, {"formula": "C", "share_of_atoms": 0.325}, {"formula": "N2", "space_group": "P4_2/mnm", "share_of_atoms": 0.25, "formation_energy_eV_per_atom": -0.047, "structure_is_from": "the Materials Project"}, {"formula": "Cu", "share_of_atoms": 0.05}], "energy_above_that_mixture_meV_per_atom": 338}, "measured": ["Measured at 153 K: a = 7.555 Å, b = 11.302 Å, c = 11.890 Å and β = 107.14° (Journal of the Chemical Society, Dalton Transactions, 2002; COD 7702292). The relaxed volume is 4.4% smaller. In the measured cell, the relaxed fractional coordinates put the farthest atom 0.46 Å from its measured place."], "notes_on_the_results": {"notes": ["DFT reaches this structure both by itself and after a learned potential has taken the relaxation's first steps. No distortion of lower symmetry was looked for, except any that an order of spins or orbitals brings, so the crystal may be unstable against one.", "The crystal's relaxation moved far from the starting structure.", "The strongest bonds, judged by their lengths, form chains, and the shortest contact between those is N–H at 2.41 Å. Between atoms other than H it is C–N at 2.91 Å.", "The band gap is direct, at the zone-boundary point k = (0, 0.5, 0). The conduction bands are as low at Γ, to within 0.01 eV. Here k is in the reciprocal axes of the conventional cell."]}, "run_times": {"relaxation_and_ground_state": ["The learned potential PET-MAD, first guess at the structure, which DFT may not use (80 atoms): 67 s on 4 vCPUs (AMD EPYC).", "r²SCAN+rVV10 single point, 19 runs: from 12 s (80 atoms, 12 k-points, light settings) to 33 s (160 atoms, 6 k-points, spin-polarised, light settings) on 16 vCPUs (AMD EPYC), summing to 7.2 min.", "r²SCAN+rVV10 relaxation, 5 runs (80 atoms, spin-polarised): from 52 s (12 k-points, 10 steps) to 2.2 min (12 k-points, 14 steps) on 16 vCPUs (AMD EPYC), summing to 7.6 min.", "r²SCAN+rVV10 single point with band energies, 2 runs (80 atoms, 54 k-points, spin-polarised): 3.0 min (bands at 49 k-points) and 3.8 min (bands at 60 k-points) on 16 vCPUs (AMD EPYC).", "Together these used 5.8 vCPU-hours."]}}